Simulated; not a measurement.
{"formula": "C5H6ClN3O3", "space_group": "P2_1/c", "property": "orbital make-up of the electronic states", "method": {"name": "r²SCAN+rVV10, with Löwdin's projections of the states", "program": "our DFT code", "known_error": "In our tests on 61 crystals, our DFT code and VASP agreed within 0.05 eV on a centre and 1 point on a share nine times in ten, but another choice of orbitals often changes a share by 10 to 60% of itself, and typically moves a centre by 0.1 eV, or by 0.3 for an early metal's d and 0.7 for a metal's p."}, "notes": ["Our DFT code projects the states on free atoms' orbitals, made orthogonal by Löwdin's method, and our own script averages over energy, so counts and shares are approximate.", "A shell's centre is the mean energy of the middle 80% of its filled states, over all its element's atoms, and its marks are the means around their 10% and 90% points. Its count includes its share of the bonds, so a formally empty shell has one too.", "Energies are from the valence-band top, and states are counted down to −12 eV. A shell may have gaps between its marks, so its centre is a mean and needn't be a level. Weight in a distant band can pull a mark far out, and the centre too.", "The shares of the highest filled and the lowest empty state are means over any states that are degenerate with them. Those within 0.3 eV can differ, since a flatter band nearby can outweigh that state.", "The rest of the states lies in shells that aren't named, such as most elements' outer s, or in no orbital, as between the atoms.", "The remaining notes are on the crystal's structure and ground state.", "In a crystal of molecules, the gap in r²SCAN+rVV10 was typically 35 to 45% narrower than by G₀W₀ in our tests."], "caution": "Some of these results are doubtful; see the notes after them.", "values": {"filled_shells": {"C 2p": {"electrons_per_atom": 2.6, "centre_eV": -5.55, "lower_mark_eV": -10.2, "upper_mark_eV": -1.5}, "H 1s": {"electrons_per_atom": 0.6, "centre_eV": -7.09, "lower_mark_eV": -10.8, "upper_mark_eV": -4.2}, "O 2p": {"electrons_per_atom": 4.5, "centre_eV": -3.27, "lower_mark_eV": -8.5, "upper_mark_eV": -0.7}, "N 2p": {"electrons_per_atom": 3.1, "centre_eV": -6.52, "lower_mark_eV": -10.1, "upper_mark_eV": -1.5}, "Cl 3p": {"electrons_per_atom": 5.1, "centre_eV": -3.35, "lower_mark_eV": -6.7, "upper_mark_eV": -1.6}}, "shares_within_0.3_eV_of_the_valence_band_top_percent": {"C 2p": 46, "N 2p": 38, "Cl 3p": 12, "O 2p": 2, "the rest": 1}, "shares_within_0.3_eV_of_the_conduction_band_bottom_percent": {"C 2p": 75, "N 2p": 18, "O 2p": 1, "the rest": 5}, "shares_of_the_highest_filled_state_percent": {"C 2p": 48, "N 2p": 38, "Cl 3p": 12, "O 2p": 1, "the rest": 1}, "shares_of_the_lowest_empty_state_percent": {"C 2p": 76, "N 2p": 17, "O 2p": 1, "the rest": 6}}, "structure": {"cell": {"a": 4.598, "b": 12.913, "c": 12.419, "beta": 103.71}, "sites": [["C", "4e", 0.0398, 0.1294, 0.3313], ["C", "4e", 0.0928, 0.7304, 0.5186], ["C", "4e", 0.1159, 0.5978, 0.0933], ["C", "4e", 0.1329, 0.2336, 0.3313], ["C", "4e", 0.1789, 0.6684, 0.0158], ["H", "4e", 0.1005, 0.0761, 0.2728], ["H", "4e", 0.1231, 0.1236, 0.9053], ["H", "4e", 0.1386, 0.6705, 0.4639], ["H", "4e", 0.1889, 0.5181, 0.0925], ["H", "4e", 0.3593, 0.219, 0.2112], ["H", "4e", 0.3727, 0.1563, 0.7719], ["O", "4e", 0.2278, 0.5044, 0.4073], ["O", "4e", 0.4631, 0.1231, 0.1165], ["O", "4e", 0.4642, 0.5255, 0.6982], ["N", "4e", 0.0563, 0.2007, 0.9052], ["N", "4e", 0.2918, 0.2302, 0.763], ["N", "4e", 0.4354, 0.5337, 0.3643], ["Cl", "4e", 0.3534, 0.6267, 0.9148]], "relaxed_in": "r²SCAN+rVV10", "starting_structure": "a measured one from the Crystallography Open Database"}, "ground_state": {"method": "r²SCAN+rVV10", "program": "our DFT code", "energy_above_hull_meV_per_atom": 417, "magnetic_order": "none"}, "notes_on_the_results": {"notes": ["What a shell has below the lowest energy that is counted, as in the 2s bands of N, O and F, is left out, so its count can be short. That limit may run through a band here, so the marks and centres of C 2p, H 1s and N 2p may depend on it.", "The remaining notes are on the crystal's structure and ground state.", "Its volume ends 8% smaller than in the measured structure from which it began. The calculation leaves out thermal and zero-point expansion."]}, "run_times": {"this_property": ["Our DFT code, r²SCAN+rVV10 single point with density of states (72 atoms, 54 k-points, 300-point k-mesh for the density of states): 4.2 min on 16 vCPUs (Intel Xeon)."]}}